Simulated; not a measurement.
{"formula": "Sr4P", "space_group": "Fdd2", "property": "electric field gradients and quadrupole couplings", "method": {"name": "r²SCAN+rVV10", "program": "dft", "known_error": "These runs use the DFT code's usual PAW data, as the ground state did."}, "notes": ["The gradients are for atoms at rest. Vzz is the tensor's principal value of largest size. A coupling is the size of eQVzz/h, for the isotope's tabulated quadrupole moment Q (Stone, IAEA, INDC(NDS)-0833, 2021). A site's number counts its element's sites in the structure's order.", "The gradients are those of the magnetic state, whose order, uneven filling of the orbitals or slight distortion can give a site a gradient or an asymmetry that the structure's symmetry forbids. Where it makes a site's atoms differ, the largest is given. An NQR line leaves out the hyperfine field of that order, which would split it."], "caution": "Some of these results are doubtful; see the notes after them.", "values": {"sites": {"Sr1": {"Vzz_1e21_V_per_m2": -7.34, "asymmetry": 0.69, "Vzz_axis": "towards a neighbouring P", "isotope": "87Sr", "quadrupole_coupling_size_MHz": 54.1, "highest_NQR_line_MHz": 8.66}, "Sr2": {"Vzz_1e21_V_per_m2": -7.99, "asymmetry": 0.24, "Vzz_axis": "at 24° to its shortest bond (to P)", "isotope": "87Sr", "quadrupole_coupling_size_MHz": 58.9, "highest_NQR_line_MHz": 9.78}, "P": {"Vzz_1e21_V_per_m2": -0.9, "asymmetry": 0.45}}}, "structure": {"cell": {"a": 14.376, "b": 14.591, "c": 8.613}, "sites": [["Sr", "16b", 0.1231, 0.0876, 0], ["Sr", "16b", 0.1198, 0.0862, 0.4943], ["P", "8a", 0, 0, 0.236]], "relaxed_in": "r²SCAN+rVV10", "starting_structure": "a calculated one from the Alexandria database"}, "ground_state": {"method": "r²SCAN+rVV10", "program": "dft", "energy_above_hull_meV_per_atom": 65, "magnetic_order": "ferromagnetic", "kind_of_order_is_decided_in_this_method": false}, "notes_on_the_results": {"notes": ["At P, a coarser mesh of k-points may change the gradient by up to a quarter, or by 0.04 × 10²¹ V/m² where it is small.", "The remaining notes are on the crystal's structure and ground state.", "DFT often gives a metal weak moments that the real one lacks, so this one's may not be real.", "The ground state's bands, in r²SCAN+rVV10, touch or overlap only slightly, and that functional can close a real gap."]}, "run_times": {"this_property": ["r²SCAN+rVV10 single point with electric field gradients (10 atoms, 864 k-points, spin-polarised): 4.0 min on 16 vCPUs (Intel Xeon).", "r²SCAN+rVV10 single point with electric field gradients on a coarser k-mesh as a check (10 atoms, 8×8×8 k-mesh, spin-polarised): 2.4 min on 16 vCPUs (Intel Xeon).", "Together these used 1.7 vCPU-hours."]}}